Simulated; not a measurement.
{"material": "rutile TiO₂ with 1 Zn for Ti and 1 O vacancy in 16 formula units, in the lowest arrangement found, stress-free", "wanted": "its energy against competing phases", "series": ["rutile TiO₂ with 1 M for Ti and 1 O vacancy in 16 formula units, in the lowest arrangement found, stress-free: M changes", "rutile TiO₂ with n times 1 Zn for Ti and 1 O vacancy, in the lowest arrangement found, stress-free: the share changes", "rutile TiO₂ with 1 Zn for Ti in 16 formula units, made neutral, in the lowest arrangement found, stress-free: what makes it neutral changes"], "method": "Plane-wave PAW DFT in VASP 6.6.1 (a patched build, r10), at 0 K and without spin, in a neutral periodic cell, Ti₁₅ZnO₃₁. It has a cutoff of 600 eV, mostly the GW potentials, a correction for Pulay stress, and 8 k-points, moved a quarter of a step off Γ. The learned potential PET-MAD relaxed all 8 distinct arrangements of the added and missing atoms. It then searched for distortions from 178 shaken starts, and PBEsol relaxed its lowest minimum. The arrangements had two searches, of which the second and longer favoured symmetric ones, and replaced the first only if PBEsol put it 3 meV per formula unit lower. Each functional relaxed the atoms and the lattice itself, and went on downhill wherever a vibration at Γ was unstable, alone or with a strain, whose stiffness was taken from the learned potential. So only distortions with this cell's period were tried. Each other phase has its own search and relaxations, in a cell and on a k-mesh of its own. The α-PbO₂-type and brookite cells had no test of their vibrations in DFT. HSE06's energies are for the r²SCAN+rVV10 structures, as PBEsol's on a fine k-mesh plus the hybrid's change from it on a coarse one.", "definitions": "A formula unit is that of the undoped host, TiO₂, with its share of any added or missing atoms. Energies have no zero-point or thermal part, and no surfaces. A cell's framework is the bonds of the cations on Ti's sites, up to 1.3 times each one's mean length. The cell counts as its phase while it keeps most of the ideal framework's bonds, gains few others, and keeps roughly its shape, so it may be tilted, distorted, or rebuilt around a dopant. Coordinations are Hoppe's effective ones.", "known_errors": ["Against measurements, where the first method is judged by marks that were set beforehand.", "The enthalpy from undoped rutile to anatase, brookite and α-PbO₂-type TiO₂, in r²SCAN+rVV10, PBEsol, the LDA and HSE06: 3 changes are off by 169%, 287%, 240% and 305% of their mean size (mark 50%); the sign is right in 0, 0, 0 and 0 of 3 (mark 100%). That misses.", "Every method here puts undoped anatase, brookite and α-PbO₂-type TiO₂ below rutile, though all three are measured to lie above it.", "In four cases, finer k-meshes moved these energies by up to 1.5 meV per formula unit (6% of that difference), and HSE06's by up to 4 meV (1% of that one).", "A doped cell is one arrangement, and not an average over them. So the arrangement, and the cell's shape, can decide the sign of a change, and of a trend with the share.", "The learned potential slightly favours polar forms. Of the first 135 cells that were searched again from another seed, two ended lower, by 1 and 4 meV per formula unit. "], "the anatase phase's energy over the rutile one's, in meV per formula unit": {"r²SCAN+rVV10": 28.0, "PBEsol": -30.3, "LDA": 5.5, "HSE06": -68.3, "methods_agree_on_the_sign": "no"}, "the α-PbO₂-type phase's energy over the rutile one's, in meV per formula unit": {"r²SCAN+rVV10": 8.0, "PBEsol": 13.4, "LDA": 7.3, "HSE06": 26.8, "methods_agree_on_the_sign": "yes"}, "the brookite phase's energy over the rutile one's, in meV per formula unit": {"r²SCAN+rVV10": -6.4, "PBEsol": -28.7, "LDA": -19.4, "HSE06": -31.8, "methods_agree_on_the_sign": "yes"}, "changes": {"from": "rutile TiO₂, stress-free", "the anatase phase's energy over the rutile one's, in meV per formula unit": {"r²SCAN+rVV10": 32.3, "PBEsol": 32.5, "LDA": 40.1, "HSE06": 23.0, "methods_agree_on_the_sign": "yes"}, "the α-PbO₂-type phase's energy over the rutile one's, in meV per formula unit": {"r²SCAN+rVV10": 34.6, "PBEsol": 35.8, "LDA": 35.8, "HSE06": 33.0, "methods_agree_on_the_sign": "yes"}, "the brookite phase's energy over the rutile one's, in meV per formula unit": {"r²SCAN+rVV10": 9.3, "PBEsol": 12.6, "LDA": 12.0, "HSE06": 9.0, "methods_agree_on_the_sign": "yes"}}, "each_phase_in_r²SCAN+rVV10": {"rutile": {"space_group": "Cm", "a_b_c_A": [4.595, 4.595, 2.959], "volume_per_formula_unit_A3": 31.23, "mean_bond_A_and_coordination": {"Ti": [1.943, 5.7], "Zn": [1.997, 4.9]}, "framework's_bonds": {"ideal": 93, "lost": 0, "new": 0}, "largest_shift_from_an_ideal_site_A": 0.34, "HSE06_gap_eV": 3.56}, "anatase": {"space_group": "Pm", "a_b_c_A": [3.751, 3.801, 9.71], "volume_per_formula_unit_A3": 34.61, "mean_bond_A_and_coordination": {"Ti": [1.932, 5.7], "Zn": [2.023, 4.6]}, "framework's_bonds": {"ideal": 93, "lost": 1, "new": 0}, "largest_shift_from_an_ideal_site_A": 0.75, "HSE06_gap_eV": 3.73}, "α-PbO₂-type": {"space_group": "P1", "a_b_c_A": [4.537, 5.503, 4.91], "volume_per_formula_unit_A3": 30.64, "mean_bond_A_and_coordination": {"Ti": [1.932, 5.4], "Zn": [2.008, 4.9]}, "framework's_bonds": {"ideal": 93, "lost": 0, "new": 0}, "largest_shift_from_an_ideal_site_A": 0.3, "HSE06_gap_eV": 4.18}, "brookite": {"space_group": "P1", "a_b_c_A": [9.17, 5.448, 5.149], "volume_per_formula_unit_A3": 32.15, "mean_bond_A_and_coordination": {"Ti": [1.934, 5.6], "Zn": [2.005, 5.0]}, "framework's_bonds": {"ideal": 93, "lost": 0, "new": 0}, "largest_shift_from_an_ideal_site_A": 0.24, "HSE06_gap_eV": 3.99}}, "run_times": ["a search with the learned potential PET-MAD, 4 runs (47 atoms): 157 to 275 s each on 16 vCPUs (AMD EPYC, Intel Xeon).", "a search with the learned potential PET-MAD, 4 runs (47 atoms): 297 to 347 s each on 32 vCPUs (AMD EPYC, Intel Xeon).", "PBEsol relaxation in VASP, 11 runs (47 atoms): 159 to 744 s each on 32 vCPUs (AMD EPYC, Intel Xeon).", "PBEsol forces on displaced atoms in VASP, 20 runs (47 atoms): 1,099 to 3,463 s each on 32 vCPUs (AMD EPYC, Intel Xeon).", "r²SCAN+rVV10 relaxation in VASP, 6 runs (47 atoms): 857 to 3,480 s each on 32 vCPUs (AMD EPYC).", "PBEsol permittivity and Born charges by perturbation theory in VASP, 3 runs (47 atoms): 2,178 to 8,058 s each on 32 vCPUs (AMD EPYC, Intel Xeon).", "r²SCAN+rVV10 forces on displaced atoms in VASP, 12 runs (47 atoms): 767 to 1,824 s each on 32 vCPUs (AMD EPYC, Intel Xeon).", "r²SCAN+rVV10 forces on a crystal that slides across the grid in VASP, 2 runs (47 atoms): 2,410 to 2,649 s each on 16 vCPUs (AMD EPYC, Intel Xeon).", "r²SCAN+rVV10 relaxation under constant forces in VASP, 7 runs (47 atoms): 1,297 to 4,212 s each on 32 vCPUs (AMD EPYC).", "r²SCAN+rVV10 levels on a fine mesh in VASP (47 atoms): 1,440 s on 32 vCPUs (AMD EPYC).", "PBEsol relaxation under constant forces in VASP, 3 runs (47 atoms): 623 to 1,360 s each on 32 vCPUs (AMD EPYC, Intel Xeon).", "PBEsol levels on a fine mesh in VASP, 5 runs (47 atoms): 495 to 1,024 s each on 32 vCPUs (AMD EPYC, Intel Xeon).", "LDA relaxation in VASP, 4 runs (47 atoms): 210 to 699 s each on 32 vCPUs (AMD EPYC, Intel Xeon).", "LDA forces on displaced atoms in VASP, 7 runs (47 atoms): 235 to 1,826 s each on 32 vCPUs (AMD EPYC, Intel Xeon).", "LDA permittivity and Born charges by perturbation theory in VASP (47 atoms): 2,880 s on 32 vCPUs (AMD EPYC).", "LDA relaxation under constant forces in VASP, 3 runs (47 atoms): 779 to 1,288 s each on 32 vCPUs (AMD EPYC).", "LDA levels on a fine mesh in VASP (47 atoms): 792 s on 32 vCPUs (AMD EPYC).", "HSE06 single point in VASP, 4 runs (47 atoms): 1,457 to 1,873 s each on 32 vCPUs (AMD EPYC).", "dielectric-dependent hybrid single point in VASP (47 atoms): 1,597 s on 32 vCPUs (Intel Xeon)."]}